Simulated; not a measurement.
{"material": "amorphous Ga₀.₉Zr₀.₁O₁.₅₅ on GaSb", "family": "amorphous insulators on silicon, germanium and other cubic channels", "design": {"channel": "GaSb", "host": "Ga", "guest": "Zr", "share": 0.1, "nitrogen": 0}, "what": "one cell of amorphous Ga₀.₉Zr₀.₁O₁.₅₅", "formula": "Ga42Zr5O73", "method": "Quenched from the melt with the learned potential PET-MAD, which also gave the vibrations, and relaxed with its cell in r²SCAN (our DFT code). The gap with vibrations is from one snapshot, so its difference from the gap at rest is noisy. A gap is at Γ. It passes over one filled level for every 20 anions, and up to as many empty ones that are spread over fewer than ten atoms. The optical permittivity is from r²SCAN in VASP.", "check_against_measurements": {"summary": "This method failed its check, against internal photoemission from one group on 12 channels and photoemission from seven groups on silicon. Between channels, a change in the insulator's conduction edge over the channel's valence edge was 0.68 eV off (root mean square), where 0.5 was allowed and predicting no change gives 0.70. A change of insulator was 0.69 eV off for electrons, against 0.64, and 0.87 for holes, against 0.92. Without silica, both were about twice as far off as predicting no change. Against internal photoemission, the conduction edges of insulators other than silica lay 0.5 eV too low on silicon, on average, and 0.5 eV too high on germanium. Barriers for holes were 0.7 eV too high on average, and Al₂O₃'s and HfO₂'s on silicon 0.9 to 2.3 eV too high. Nine of the alloy channels weren't compared, SiGe among them. The channel's gap, which the barrier for electrons subtracts, is unchecked, as are the density, the permittivity and the bonds.", "properties": {}}, "caveats": ["By our own rule, a cell is partly crystallised if its cations' strongest Bragg peak is over half a perfect crystal's. Glassy ones have 0.15 to 0.4 of it, and some lie between.", "The hybrid's gaps of these glasses can miss those of real films by about 2 eV either way. Silica's is 9.9 eV against a measured 8.9 (Afanas'ev and Stesmans, 2000)."], "quench_ps": 14.1, "partly_crystallised": false, "density_g_cm3": 4.909, "optical_permittivity_zz": 3.389, "gap_ev": {"r2scan": 2.71, "hse06": 3.856, "dielectric_dependent_pbe0": 5.044, "dielectric_dependent_pbe0_with_vibrations": 4.758}, "cations": {"Ga": {"anions_around": 4.405, "median_bond_angstrom": 1.874}, "Zr": {"anions_around": 6.6, "median_bond_angstrom": 2.14}}, "largest_force_left_ev_angstrom": 0.022, "structure_from_learned_potential": {"lattice_angstrom": [[11.622, 0.0, 0.0], [0.0, 11.622, 0.0], [0.0, 0.0, 11.622]], "sites_fractional": [["O", 0.6974, 0.7003, 0.0152], ["O", 0.4423, 0.0657, 0.8909], ["O", 0.619, 0.2574, 0.9446], ["O", 0.6668, 0.6035, 0.5629], ["Ga", 0.032, 0.0561, 0.2559], ["O", 0.5299, 0.6545, 0.877], ["Ga", 0.2297, 0.2254, 0.3611], ["O", 0.4575, 0.6973, 0.1328], ["Ga", 0.2855, 0.6645, 0.1489], ["O", 0.4332, 0.6831, 0.6441], ["O", 0.3369, 0.121, 0.3018], ["O", 0.6157, 0.4919, 0.0811], ["Ga", 0.9273, 0.2945, 0.8115], ["O", 0.707, 0.9841, 0.3316], ["Ga", 0.649, 0.0683, 0.2003], ["O", 0.9986, 0.4291, 0.3464], ["Ga", 0.6621, 0.755, 0.8651], ["Ga", 0.9434, 0.8821, 0.825], ["Ga", 0.1853, 0.1914, 0.8556], ["Ga", 0.97, 0.9067, 0.5055], ["Ga", 0.6443, 0.5892, 0.4105], ["O", 0.8336, 0.8182, 0.4661], ["Ga", 0.9707, 0.2798, 0.3354], ["Ga", 0.7806, 0.518, 0.7079], ["O", 0.0853, 0.8742, 0.8954], ["Ga", 0.4587, 0.2166, 0.3637], ["Ga", 0.8614, 0.9477, 0.0725], ["O", 0.2131, 0.3418, 0.2458], ["Ga", 0.4098, 0.3392, 0.7483], ["O", 0.8999, 0.2808, 0.9614], ["O", 0.3377, 0.9337, 0.1229], ["Ga", 0.0004, 0.6858, 0.6259], ["O", 0.6608, 0.7151, 0.3084], ["O", 0.0848, 0.1735, 0.3837], ["O", 0.4887, 0.0898, 0.4712], ["O", 0.3345, 0.2836, 0.4681], ["Ga", 0.5562, 0.6342, 0.0331], ["Ga", 0.4383, 0.5847, 0.7625], ["O", 0.5991, 0.1931, 0.2794], ["O", 0.22, 0.0855, 0.7394], ["O", 0.5217, 0.2338, 0.7087], ["O", 0.4519, 0.441, 0.8701], ["Ga", 0.7534, 0.4749, 0.1715], ["Ga", 0.8186, 0.0825, 0.4382], ["O", 0.2469, 0.5133, 0.426], ["O", 0.3358, 0.8763, 0.4848], ["O", 0.0067, 0.9908, 0.0998], ["O", 0.5946, 0.8382, 0.5241], ["O", 0.1104, 0.4771, 0.9629], ["O", 0.9094, 0.055, 0.5709], ["O", 0.6827, 0.0924, 0.7939], ["Ga", 0.1426, 0.4752, 0.3175], ["Zr", 0.2076, 0.7487, 0.8595], ["O", 0.9774, 0.6565, 0.972], ["O", 0.3144, 0.8882, 0.9107], ["O", 0.4322, 0.2956, 0.0612], ["O", 0.9308, 0.9873, 0.3593], ["O", 0.4458, 0.3738, 0.3004], ["O", 0.9199, 0.8228, 0.6764], ["Zr", 0.3955, 0.4571, 0.4647], ["Ga", 0.4503, 0.8252, 0.5954], ["Ga", 0.6917, 0.3104, 0.3429], ["Zr", 0.7439, 0.7517, 0.6135], ["O", 0.4038, 0.4578, 0.647], ["Ga", 0.4455, 0.9322, 0.0081], ["O", 0.4974, 0.8952, 0.3085], ["Ga", 0.8578, 0.221, 0.0933], ["O", 0.8768, 0.5654, 0.1369], ["O", 0.1609, 0.9652, 0.2427], ["O", 0.7602, 0.663, 0.7747], ["O", 0.9191, 0.4529, 0.7824], ["O", 0.1929, 0.1036, 0.9834], ["O", 0.0608, 0.2277, 0.7564], ["O", 0.5807, 0.3119, 0.4689], ["Zr", 0.3215, 0.9339, 0.3001], ["O", 0.1397, 0.5856, 0.2018], ["Ga", 0.0605, 0.0784, 0.6803], ["Ga", 0.2762, 0.4635, 0.9329], ["Ga", 0.8466, 0.7089, 0.0524], ["Ga", 0.5463, 0.3905, 0.9855], ["O", 0.7077, 0.4708, 0.3262], ["O", 0.6727, 0.4227, 0.7686], ["O", 0.3282, 0.5056, 0.0821], ["Ga", 0.8061, 0.0829, 0.6927], ["Ga", 0.5783, 0.9764, 0.7997], ["O", 0.2488, 0.8382, 0.7103], ["Ga", 0.6699, 0.2651, 0.7896], ["O", 0.5343, 0.047, 0.0982], ["Ga", 0.4983, 0.1641, 0.9997], ["O", 0.8758, 0.6, 0.5972], ["O", 0.2055, 0.7441, 0.038], ["O", 0.2759, 0.3221, 0.8429], ["Ga", 0.775, 0.8275, 0.3175], ["Ga", 0.5771, 0.9643, 0.4331], ["O", 0.7681, 0.3199, 0.1798], ["Ga", 0.4851, 0.7307, 0.2908], ["O", 0.9387, 0.0348, 0.784], ["O", 0.6977, 0.0829, 0.5535], ["Zr", 0.1727, 0.9473, 0.0461], ["O", 0.5716, 0.8808, 0.9302], ["O", 0.1071, 0.9825, 0.5598], ["O", 0.0757, 0.7675, 0.5112], ["O", 0.8425, 0.8219, 0.1737], ["Ga", 0.5742, 0.1857, 0.5662], ["O", 0.9738, 0.1966, 0.1985], ["O", 0.8434, 0.8542, 0.9457], ["O", 0.085, 0.652, 0.7556], ["Ga", 0.2012, 0.8537, 0.5618], ["O", 0.8141, 0.2436, 0.7131], ["Ga", 0.037, 0.5591, 0.0881], ["Ga", 0.3252, 0.9766, 0.7773], ["O", 0.4583, 0.9535, 0.6942], ["O", 0.4852, 0.5971, 0.3872], ["O", 0.3157, 0.7516, 0.2816], ["Ga", 0.014, 0.5503, 0.8538], ["O", 0.7776, 0.0776, 0.1064], ["O", 0.68, 0.8604, 0.7398], ["O", 0.2942, 0.5949, 0.8447], ["O", 0.8267, 0.235, 0.396], ["Ga", 0.353, 0.3767, 0.1754]]}, "structure_after_r2scan": {"lattice_angstrom": [[11.865, 0.017, -0.054], [0.017, 11.403, -0.299], [-0.054, -0.299, 11.389]], "sites_fractional": [["O", 0.7016, 0.6926, 0.0008], ["O", 0.4411, 0.0767, 0.8648], ["O", 0.6113, 0.2485, 0.9588], ["O", 0.655, 0.6091, 0.5566], ["Ga", 0.0352, 0.0597, 0.2645], ["O", 0.5378, 0.6583, 0.8493], ["Ga", 0.2285, 0.2403, 0.3757], ["O", 0.48, 0.7365, 0.0982], ["Ga", 0.2556, 0.6631, 0.1536], ["O", 0.4123, 0.6638, 0.6035], ["O", 0.3337, 0.1367, 0.3058], ["O", 0.608, 0.5003, 0.0912], ["Ga", 0.9312, 0.2878, 0.82], ["O", 0.707, 0.9824, 0.3252], ["Ga", 0.6481, 0.0677, 0.1951], ["O", 0.9989, 0.438, 0.371], ["Ga", 0.6727, 0.7656, 0.8584], ["Ga", 0.9476, 0.8763, 0.8231], ["Ga", 0.1953, 0.1922, 0.8607], ["Ga", 0.9651, 0.8979, 0.5014], ["Ga", 0.6331, 0.6, 0.3999], ["O", 0.8317, 0.8079, 0.456], ["Ga", 0.9691, 0.2858, 0.3546], ["Ga", 0.7913, 0.5118, 0.7183], ["O", 0.0886, 0.8759, 0.8914], ["Ga", 0.4586, 0.2322, 0.3706], ["Ga", 0.8692, 0.9454, 0.0752], ["O", 0.2057, 0.3507, 0.2554], ["Ga", 0.4214, 0.3407, 0.7618], ["O", 0.9043, 0.2902, 0.9741], ["O", 0.3373, 0.9413, 0.1263], ["Ga", 0.9982, 0.6715, 0.6145], ["O", 0.6573, 0.7138, 0.2881], ["O", 0.0875, 0.1823, 0.3969], ["O", 0.4838, 0.0985, 0.4726], ["O", 0.3351, 0.3066, 0.4783], ["Ga", 0.5611, 0.6295, 0.007], ["Ga", 0.4338, 0.5961, 0.7457], ["O", 0.5954, 0.1961, 0.2781], ["O", 0.2208, 0.0741, 0.7447], ["O", 0.5336, 0.2402, 0.7152], ["O", 0.454, 0.4423, 0.8974], ["Ga", 0.748, 0.4771, 0.1727], ["Ga", 0.8167, 0.0804, 0.4372], ["O", 0.2429, 0.5375, 0.4339], ["O", 0.3257, 0.876, 0.4777], ["O", 0.0112, 0.9923, 0.1023], ["O", 0.5915, 0.8339, 0.5116], ["O", 0.1201, 0.4747, 0.9603], ["O", 0.8952, 0.039, 0.572], ["O", 0.6825, 0.0898, 0.7977], ["Ga", 0.1351, 0.4871, 0.3302], ["Zr", 0.2075, 0.7483, 0.853], ["O", 0.9783, 0.6483, 0.9691], ["O", 0.3241, 0.8788, 0.9122], ["O", 0.422, 0.2849, 0.0758], ["O", 0.932, 0.9861, 0.3575], ["O", 0.4404, 0.3883, 0.309], ["O", 0.925, 0.814, 0.6701], ["Zr", 0.3914, 0.4886, 0.4745], ["Ga", 0.4467, 0.8128, 0.5694], ["Ga", 0.6932, 0.3128, 0.3459], ["Zr", 0.7474, 0.7463, 0.6058], ["O", 0.4137, 0.4549, 0.6572], ["Ga", 0.4536, 0.8862, 0.0279], ["O", 0.495, 0.9038, 0.3073], ["Ga", 0.8592, 0.2198, 0.1], ["O", 0.8725, 0.5578, 0.1307], ["O", 0.164, 0.9694, 0.2487], ["O", 0.7693, 0.6666, 0.7704], ["O", 0.9277, 0.445, 0.7804], ["O", 0.1985, 0.1097, 0.9913], ["O", 0.0659, 0.224, 0.7669], ["O", 0.5843, 0.3201, 0.4719], ["Zr", 0.3255, 0.9519, 0.305], ["O", 0.1212, 0.5881, 0.2064], ["Ga", 0.0655, 0.0698, 0.692], ["Ga", 0.2868, 0.4679, 0.9358], ["Ga", 0.8466, 0.7009, 0.0427], ["Ga", 0.537, 0.3782, 0.0146], ["O", 0.7075, 0.4754, 0.3296], ["O", 0.6857, 0.423, 0.7848], ["O", 0.3221, 0.5135, 0.0956], ["Ga", 0.805, 0.0706, 0.7012], ["Ga", 0.5721, 0.9787, 0.794], ["O", 0.2483, 0.8295, 0.7041], ["Ga", 0.675, 0.2637, 0.8054], ["O", 0.5326, 0.0326, 0.0951], ["Ga", 0.4877, 0.1487, 0.0008], ["O", 0.8717, 0.5853, 0.5918], ["O", 0.1972, 0.7478, 0.0369], ["O", 0.2836, 0.3223, 0.842], ["Ga", 0.7707, 0.8239, 0.308], ["Ga", 0.582, 0.9731, 0.4377], ["O", 0.7614, 0.3187, 0.1807], ["Ga", 0.4855, 0.7395, 0.2685], ["O", 0.9407, 0.0323, 0.7895], ["O", 0.6895, 0.0803, 0.5442], ["Zr", 0.1768, 0.9516, 0.0503], ["O", 0.5722, 0.8822, 0.9214], ["O", 0.0994, 0.9747, 0.561], ["O", 0.0716, 0.7545, 0.5009], ["O", 0.8474, 0.8171, 0.1686], ["Ga", 0.5781, 0.1953, 0.5672], ["O", 0.9712, 0.2008, 0.2107], ["O", 0.8465, 0.8502, 0.9406], ["O", 0.0891, 0.6432, 0.7445], ["Ga", 0.1953, 0.8444, 0.555], ["O", 0.8161, 0.2347, 0.7234], ["Ga", 0.0271, 0.5462, 0.0844], ["Ga", 0.3332, 0.9708, 0.7801], ["O", 0.4569, 0.9314, 0.688], ["O", 0.4803, 0.6123, 0.3712], ["O", 0.3233, 0.7525, 0.2673], ["Ga", 0.0287, 0.5434, 0.8466], ["O", 0.7793, 0.0749, 0.1061], ["O", 0.688, 0.867, 0.73], ["O", 0.3017, 0.5966, 0.8428], ["O", 0.8254, 0.2378, 0.4049], ["Ga", 0.3426, 0.38, 0.1861]]}, "run_times": ["r²SCAN and HSE06 on the channel's crystal in our DFT code (8 atoms): 64 s on 16 vCPUs (AMD EPYC).", "melt, quench and vibrations of the glass with PET-MAD, 6 runs (120 atoms): 2,066 to 2,532 s each on 4 vCPUs (AMD EPYC).", "r²SCAN relaxation of the glass in our DFT code, 6 runs (120 atoms): 149 to 357 s each on 16 vCPUs (AMD EPYC, Intel Xeon).", "levels of the glass in our DFT code, once with HSE06 and twice with dielectric-dependent PBE0, 6 runs (120 atoms): 392 to 522 s each on 16 vCPUs (AMD EPYC).", "melt and quench of the insulator on the channel with PET-MAD, 10 runs (281 atoms): 713 to 1,673 s each on 16 vCPUs (AMD EPYC, Intel Xeon).", "r²SCAN relaxation of the stack in our DFT code, 10 runs (281 atoms): 298 to 769 s each on 16 vCPUs (AMD EPYC, Intel Xeon)."]}